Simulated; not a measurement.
{"formula": "GaVO4", "space_group": "Cmcm", "property": "dielectric response", "method": {"name": "r²SCAN perturbation theory, at 0 K", "program": "dft", "known_error": "In our tests against measurements, in r²SCAN, electronic permittivities under 5, in transition metals' compounds, were typically 10% off (4 crystals), and static ones under 20 were 4% off (85, mostly measured at room temperature)."}, "notes": ["The indices and the reflectance, at normal incidence, hold well below the gap and above the vibrations, and the polarisability is by Clausius and Mossotti's relation. A single permittivity is a mean over directions, and the single index and the reflectance follow from the mean electronic permittivity. The principal indices are listed lowest first, and the birefringence is their spread.", "Tensors have x along a and y in the plane of a and b, and a Born tensor is that of the atom at its site's listed position, with a row for each direction of the field. An element's sites are numbered in the structure's order.", "The listed frequencies are harmonic, at Γ and transverse, with each degenerate set given once. Stability away from Γ wasn't calculated.", "The remaining notes are on the crystal's structure and ground state.", "In our tests on thirteen oxides of pentavalent V, the gap in r²SCAN was from 13% narrower than the measured one to 30% wider, and more often wider."], "structure": {"cell": {"a": 5.577, "b": 8.191, "c": 6.017}, "sites": [["Ga", "4a", 0, 0, 0], ["V", "4c", 0, 0.358, 0.25], ["O", "8f", 0, 0.238, 0.0297], ["O", "8g", 0.2337, 0.9794, 0.25]], "relaxed_in": "r²SCAN", "starting_structure": "a calculated one from the Alexandria database"}, "values": {"static_permittivity": 10.4, "electronic_permittivity": 4.14, "ionic_permittivity": 6.26, "refractive_index": 2.03, "principal_refractive_indices": [1.987, 2.029, 2.086], "birefringence": 0.099, "reflectance_below_the_gap": 0.116, "electronic_polarisability_Å3_per_formula_unit": 8.39, "static_permittivity_tensor": [[12.8, 0, 0], [0, 9.56, 0], [0, 0, 8.87]], "electronic_permittivity_tensor": [[4.35, 0, 0], [0, 4.12, 0], [0, 0, 3.95]], "born_charges_e": [{"site": "Ga", "mean": 3.85, "tensor": [[4.12, 0, 0], [0, 3.93, -1.31], [0, 1.1, 3.52]]}, {"site": "V", "mean": 3.76, "tensor": [[4.14, 0, 0], [0, 3.69, 0], [0, 0, 3.43]]}, {"site": "O1", "mean": -1.61, "tensor": [[-0.78, 0, 0], [0, -2.14, -0.91], [0, -1.35, -1.9]]}, {"site": "O2", "mean": -2.2, "tensor": [[-3.35, 1.17, 0], [1.18, -1.67, 0], [0, 0, -1.57]]}], "infrared_active_frequencies_cm-1": [158, 184, 230, 270, 315, 330, 344, 376, 404, 429, 444, 668, 771, 896, 963], "permittivity_that_each_adds": [0.34, 0.46, 0.81, 1.0, 1.14, 0.05, 0.01, 0.23, 0.3, 0.34, 0.11, 0.84, 0.22, 0.27, 0.14], "other_optical_frequencies_cm-1": [161, 169, 198, 231, 234, 241, 282, 369, 381, 389, 416, 418, 461, 464, 641, 763, 937, 949], "highest_polar_longitudinal_frequency_cm-1": 1032}, "ground_state": {"method": "r²SCAN", "program": "dft", "energy_above_hull_meV_per_atom": 0, "magnetic_order": "none"}, "notes_on_the_results": {"notes": ["Of the 6.26 that the ions add to the mean permittivity, 1.14 comes from the vibration at 315 cm⁻¹ (kinetic energy 70% O and 29% Ga), 1.00 from that at 270 cm⁻¹ (72% Ga and 21% O) and 0.84 from that at 668 cm⁻¹ (62% O and 37% V). The lowest vibration that adds 0.1 or more is at 158 cm⁻¹ (77% Ga and 23% O), and adds 0.34. The polar vibrations' mean frequency, weighted by what each adds and taken over inverse squares, is 286 cm⁻¹.", "The lowest optical vibration's kinetic energy is 77% Ga and 23% O, and the highest one's 86% O and 13% V.", "The structure's symmetry forbids piezoelectricity."]}, "run_times": {"this_property": ["r²SCAN DFPT Γ-point phonons, permittivity and Born charges with their ground state (12 atoms, 60 k-points): 2.0 min on 16 vCPUs (AMD EPYC)."]}}